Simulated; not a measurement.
{"formula": "Nb6FeRu", "space_group": "I4/mmm", "property": "altermagnetism and spin splitting", "method": {"name": "r²SCAN", "program": "dft", "known_error": "Its classing of a given order agreed with a second analysis for all 137 antiferromagnets in our tests, so it is as sure as the calculated order and structure."}, "notes": ["The remaining notes are on the crystal's structure and ground state.", "r²SCAN puts the magnetic metals Cr, Fe and Co too low in energy beside many of their compounds, so one that has been made can seem unstable, most of all where that element is among its competing phases.", "r²SCAN can give a metal moments that are too large, or that the real one lacks, and can choose the wrong order."], "structure": {"cell": {"a": 4.56, "c": 12.836}, "sites": [["Nb", "4e", 0, 0, 0.2488], ["Nb", "8g", 0, 0.5, 0.1206], ["Fe", "2a", 0, 0, 0], ["Ru", "2b", 0, 0, 0.5]], "relaxed_in": "r²SCAN", "starting_structure": "a calculated one from the Alexandria database"}, "values": {"is_altermagnet": false, "largest_spin_moment_within_a_sphere_μB": 2.29}, "ground_state": {"method": "r²SCAN", "program": "dft", "energy_above_hull_meV_per_atom": 56, "magnetic_order": "antiferromagnetic"}, "notes_on_the_results": {"notes": ["In the calculated order, spins are parallel out to 6.45 Å, and opposed in all of the Fe–Fe pairs at 7.18 Å and in none at 9.12 Å. The real crystal's pattern can be another.", "It isn't an altermagnet, since a translation takes one spin's atoms to the other's, which makes the two spins' bands the same at every k-point. None of the orders that were searched is one."]}}